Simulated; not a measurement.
{"formula": "Ca3AgGa3Si2", "space_group": "P-62m", "property": "relaxed structure and formation energy", "method": {"name": "r²SCAN", "program": "dft", "known_error": "On alloys and other crystals with few anions or none in our tests, it missed measured formation enthalpies by 0.05 eV per atom and volumes by 1.5% on average. Its competing phases and elements may have used any of our builds. Put on one zero, their energies agreed within 0.13 meV per atom in nine of ten, but about one magnetic run in fifty ended in another state."}, "notes": ["A learned potential took the relaxation's first steps, and DFT finished it. No distortion of lower symmetry was looked for, except any that an order of spins or orbitals brings, so the crystal may be unstable against one.", "The hull is built from a list of measured and predicted phases of these elements, in the same method. Most of those were relaxed by a learned potential and then loosely by DFT, which in a few left the potential's cell as it was.", "In our tests the cohesive energies of 22 transition metals missed by 0.4 eV per atom on average, and a compound carries its elements' errors in proportion.", "The states at the Fermi level are averaged over about 0.1 eV.", "The formation energy is relative to fcc Ca, fcc Ag, α-Ga and diamond Si.", "Our list of phases has no other structure of this formula, so none was compared."], "values": {"formation_energy_eV_per_atom": -0.47, "energy_above_hull_meV_per_atom": 78, "cohesive_energy_eV_per_atom": 3.47, "band_gap_eV": 0.0, "states_at_fermi_level_per_eV_per_atom": 0.18, "unenhanced_sommerfeld_coefficient_mJ_per_K2_per_mol_of_atoms": 0.41, "density_g_per_cm3": 4.44, "volume_Å3_per_atom": 20.49, "magnetic_order": "none", "dimensions_of_bonding": 3, "is_polar": false, "nearest_neighbours_Å": {"Ga–Si": 2.66, "Ag–Ga": 2.8, "Ca–Ag": 2.95}, "neighbours": {"Ca": "1 Ag at 2.95 Å, 4 Si at 3.03 Å, 6 Ga (2 at 3.16 and 4 at 3.39 Å) and 4 Ca at 3.59 Å", "Ag": "6 Ga at 2.80 Å and 3 Ca at 2.95 Å", "Ga": "2 Si at 2.66 Å, 2 Ag at 2.80 Å, 2 Ga at 3.00 Å and 6 Ca (2 at 3.16 and 4 at 3.39 Å)", "Si": "3 Ga at 2.66 Å and 6 Ca at 3.03 Å"}, "lowest_mixture_of_other_formulas": [{"formula": "CaGa2", "space_group": "P6_3/mmc", "share_of_atoms": 0.444, "formation_energy_eV_per_atom": -0.601, "structure_is_from": "the Materials Project"}, {"formula": "Ca2AgSi3", "space_group": "Fmmm", "share_of_atoms": 0.444, "formation_energy_eV_per_atom": -0.516, "structure_is_from": "the Materials Project"}, {"formula": "CaAgGa", "space_group": "Imm2", "share_of_atoms": 0.111, "formation_energy_eV_per_atom": -0.464, "structure_is_by_analogy": true}], "energy_above_that_mixture_meV_per_atom": 78}, "structure": {"cell": {"a": 6.948, "c": 4.41}, "sites": [["Ca", "3f", 0.4252, 0, 0], ["Ag", "1a", 0, 0, 0], ["Ga", "3g", 0.7509, 0, 0.5], ["Si", "2d", "1/3", "2/3", 0.5]], "relaxed_in": "r²SCAN", "before_relaxation": {"source": "a guess, made by putting other elements into a known structure and scaling its cell", "space_group": "P-62m", "cell": {"a": 7.018, "c": 4.448}, "sites": [["Ca", "3f", 0.4285, 0, 0], ["Ag", "1a", 0, 0, 0], ["Ga", "3g", 0.7614, 0, 0.5], ["Si", "2d", "1/3", "2/3", 0.5]]}}, "notes_on_the_results": {"notes": ["No moments survive from a start with parallel spins.", "Its electrons could fill whole bands, but these overlap the next by at least 1.31 eV."]}, "run_times": {"relaxation_and_ground_state": ["The learned potential PET-MAD, first guess at the structure, which DFT may not use (9 atoms): 6 s on 4 vCPUs (AMD EPYC).", "r²SCAN single point, 4 runs (9 atoms): from 5 s (200 k-points, light settings) to 18 s (200 k-points, spin-polarised, light settings) on 4 vCPUs (AMD EPYC), summing to 50 s.", "r²SCAN relaxation (9 atoms, 243 k-points, 5 steps): 19 s on 4 vCPUs (AMD EPYC).", "r²SCAN single point with band energies (9 atoms, 324 k-points, bands at 130 k-points): 12 s on 16 vCPUs (AMD EPYC).", "Together these used 8.2 vCPU-minutes."]}}